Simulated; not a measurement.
{"formula": "Sr3Zn5", "space_group": "C2/m", "property": "plasma frequency and Fermi velocity", "method": {"name": "r²SCAN", "program": "The DFT code and BoltzTraP2 26.3.1", "known_error": "In our tests on 28 metals, its plasma frequencies missed the measured ones by 13% in the median and were mostly too high, most of all in the magnets Fe and FeSn, at 1.7 and 2.6 times the measured."}, "notes": ["BoltzTraP2 interpolated the bands from 3146 irreducible k-points. The sums over the Fermi surface are at 300 K, without spin–orbit coupling. The plasma frequency is Drude's, unscreened. All electrons are taken to have one mean free path λ, which isn't calculated. Correlations that make electrons heavier are left out."], "values": {"plasma_frequency_eV": 2.57, "rms_fermi_velocity_1e5_m_per_s": 3.2, "resistivity_times_mean_free_path_1e-16_ohm_m2": 25.9, "lowest_plasma_frequency_eV": 2.21, "highest_plasma_frequency_eV": 2.75, "resistivity_times_mean_free_path_along_best_axis_1e-16_ohm_m2": 22.8, "resistivity_times_mean_free_path_along_worst_axis_1e-16_ohm_m2": 33.7}, "structure": {"cell": {"a": 6.524, "b": 17.678, "c": 7.684, "beta": 106.5}, "sites": [["Sr", "4g", 0, 0.167, 0], ["Sr", "4h", 0, 0.2116, 0.5], ["Sr", "4i", 0.2629, 0, 0.7291], ["Zn", "4i", 0.1738, 0, 0.1381], ["Zn", "8j", 0.0275, 0.3364, 0.1704], ["Zn", "8j", 0.1673, 0.4023, 0.6287]], "relaxed_in": "r²SCAN", "starting_structure": "a calculated one from the Alexandria database"}, "ground_state": {"method": "r²SCAN", "program": "dft", "energy_above_hull_meV_per_atom": 90, "magnetic_order": "none"}, "notes_on_the_results": {"notes": ["The plasma frequency is 2.75 eV along b, 2.73 normal to the ab plane and 2.21 along a, with a root mean square of 2.57. On their own k-mesh, these sums have 0.66 states per eV and atom at the Fermi level.", "The resistivity times λ is 22.8 × 10⁻¹⁶ Ω m² along b, 23.6 normal to the ab plane and 33.7 along a, with a harmonic mean of 25.9."]}, "run_times": {"this_property": ["r²SCAN single point with band energies, 10 runs (16 atoms, 120 k-points): from 19 s (bands at 64 k-points) to 2.6 min (bands at 1,573 k-points) on 16 vCPUs (Intel Xeon), summing to 12 min.", "BoltzTraP2, band interpolation and Boltzmann transport, 5 runs (16 atoms, 8 bands): from 2 s (64 irreducible k-points) to 70 s (3,146 irreducible k-points) on 4 vCPUs (AMD EPYC), summing to 84 s.", "Together these used 3.4 vCPU-hours."]}}